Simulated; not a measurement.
{"formula": "Al8SiO14", "space_group": "Pmc2_1", "property": "surface energy and band edges", "of": {"face": "(0 1 3)", "terminations": ["half a plane of O, with Al (out of Al3O2) at 0.87 Å, Al at 1.11 Å, half a plane of O at 1.54 Å and O at 1.78 Å beneath it as cut", "O, with half a plane of O at 0.19 Å, Al2O2 (out of Al3O2) at 0.84 Å, AlSi at 1.02 Å, O at 1.56 Å, half a plane of O at 1.65 Å and O at 1.84 Å beneath it as cut"]}, "method": {"name": "r²SCAN on a slab", "program": "dft"}, "notes": ["The cut isn't flat, but goes round some atoms.", "The cut breaks 8.4 Al–O (1.68 to 2.20 Å) bonds per nm², for the two new faces together.", "The slab's two sides differ, so its energy and stress are their means, and any pair of numbers is in the order of the terminations.", "The slab is bare and stoichiometric. A learned potential (PET-OMat) chose its cut.", "The remaining notes are on the crystal's structure and ground state.", "The gap in r²SCAN is typically 20 to 30% too narrow, by our tests."], "caution": "Some of these results are doubtful; see the notes after them.", "values": {"mean_surface_energy_J_per_m2": null, "ionisation_energy_eV": null, "electron_affinity_eV": null}, "structure": {"cell": {"a": 2.938, "b": 7.688, "c": 22.99}, "sites": [["Al", "2a", 0, -0.003, 0], ["Al", "2a", 0, 0.0632, 0.1306], ["Al", "2a", 0, 0.1047, 0.7964], ["Al", "2a", 0, 0.4414, 0.6987], ["Al", "2a", 0, 0.4845, 0.825], ["Al", "2b", 0.5, 0.2684, 0.5858], ["Al", "2b", 0.5, 0.2302, 0.2442], ["Al", "2b", 0.5, 0.2459, 0.9108], ["Si", "2a", 0, 0.3737, 0.0292], ["O", "2a", 0, 0.1611, 0.8708], ["O", "2a", 0, 0.1587, 0.1964], ["O", "2a", 0, 0.2028, 0.5352], ["O", "2a", 0, 0.1802, 0.0597], ["O", "2a", 0, 0.3202, 0.7657], ["O", "2a", 0, 0.3447, 0.6295], ["O", "2a", 0, 0.3165, 0.2896], ["O", "2a", 0, 0.3426, 0.9605], ["O", "2b", 0.5, 0.0059, 0.2797], ["O", "2b", 0.5, 0.0523, 0.6199], ["O", "2b", 0.5, 0.0488, 0.964], ["O", "2b", 0.5, 0.4492, 0.8653], ["O", "2b", 0.5, 0.4409, 0.2008], ["O", "2b", 0.5, 0.4699, 0.0471]], "relaxed_in": "r²SCAN", "starting_structure": "a calculated one from the Materials Project", "slab": {"atoms": 138, "thickness_A": 16.3, "surface_cell": {"a": 2.94, "b": 32.57, "gamma": 90.0}}}, "ground_state": {"method": "r²SCAN", "program": "dft", "energy_above_hull_meV_per_atom": 104, "magnetic_order": "none"}, "notes_on_the_results": {"notes": ["As cut, the slab has an electric field inside, from a polar cut or from charge that passes between its sides, and it wasn't relaxed. Another termination of this face needn't have one. Such a field tilts a slab's levels, and makes its energy depend on its thickness. So its figures are unreliable, and none is given as a value."], "on_the_method": {"known_error": "None applies, since it gives no value."}}, "run_times": {"this_property": ["The learned potential PET-OMat, first guess at the structure, which DFT may not use (46 atoms): 15 s on 4 vCPUs (AMD EPYC).", "The learned potential PET-OMat, screening and relaxations of candidate slabs, 8 runs: from 10 s (at most 128 atoms) to 16 min (at most 200 atoms, 7 faces) on 16 vCPUs, summing to 51 min.", "r²SCAN single point, 24 runs: from 12 s (46 atoms, 35 k-points) to 23 min (230 atoms, 38 k-points, cell with vacuum) on 16 vCPUs (AMD EPYC), summing to 83 min.", "r²SCAN single point, 2 runs (46 atoms, 28 k-points): 38 to 40 s each on 4 vCPUs (AMD EPYC).", "r²SCAN single point, 2 runs: 6 s (46 atoms, 513 k-points) and 8 s (92 atoms, 240 k-points) on one H100 GPU.", "r²SCAN single point (46 atoms, 418 k-points): 8.0 min on 4 vCPUs (Intel Xeon Platinum 8488C).", "r²SCAN relaxation in a fixed cell, 3 runs (cell with vacuum): from 38 s (92 atoms, 6 k-points, 5 steps) to 9.8 min (138 atoms, 26 k-points, 19 steps) on 16 vCPUs (AMD EPYC), summing to 12 min.", "r²SCAN single point with band energies (138 atoms, 57 k-points, bands at 19 k-points, cell with vacuum): 4.9 min on 16 vCPUs (AMD EPYC).", "r²SCAN single point with band energies (46 atoms, 21 k-points, bands at 1 k-point): 25 s on 4 vCPUs (AMD EPYC).", "HSE06 single point (46 atoms, 21 k-points): 29 s on 16 vCPUs (AMD EPYC).", "Together these used 41 vCPU-hours and 14 s of an H100.", "These runs were for 8 cuts of its faces together."]}}